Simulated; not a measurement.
{"formula": "SmAlO3", "space_group": "Pnma", "property": "the electronic and static permittivities, Born charges and optical vibrations at Γ", "method": {"name": "the dielectric response, starting from the crystal as relaxed in r²SCAN+rVV10", "program": "our DFT code", "run_in": "r²SCAN+rVV10", "as_run": ["Our DFT code calculated the response to a field by perturbation theory in r²SCAN, and the vibrations at Γ from displacements in r²SCAN+rVV10, for the relaxed crystal."], "by_quantity": ["birefringence: r²SCAN, of the electrons alone, at long wavelengths; in size", "electronic permittivity: r²SCAN", "refractive index: r²SCAN, of the electrons alone, at long wavelengths"], "in_general": "Perturbation theory gives the electronic permittivity and, except in most magnets, the Born charges. Where it can't take the ground state's functional, another stands in. Harmonic vibrations give the ions' part. Against measurements, r²SCAN's electronic permittivity was typically 5% off (HSE06's 2%), at worst 31% high or 66% low, and the top frequency 3%. Across 120 crystals, r²SCAN's static permittivity was typically 4% off below 20, and 21% above. Our DFT code gives the electrons' response and force constants. A repeat uses VASP. Our own scripts take slopes where runs give only forces or Berry phases, impose symmetry and sum rules, find the modes, and apply Gonze and Lee's formulas.", "caveats": ["Our PAW files hold the 4f electrons of Sm in the core, as those of a trivalent ion, so its 4f moments and levels are left out unless a method treats that shell by name."]}, "notes": ["Our DFT code calculated the response to a field by perturbation theory in r²SCAN, and the vibrations at Γ from displacements in r²SCAN+rVV10, for the relaxed crystal."], "structure": {"cell": {"a": 5.27, "b": 7.448, "c": 5.275}, "sites": [["Sm", "4c", 0.0268, 0.25, 0.4932], ["Al", "4a", 0, 0, 0], ["O", "4c", 0.4908, 0.25, 0.5672], ["O", "8d", 0.2245, 0.5359, 0.7252]], "relaxed_in": "r²SCAN+rVV10", "starting_structure": "a measured one from the Crystallography Open Database"}, "values": {"electronic_permittivity": "4.1 (in r²SCAN)", "static_permittivity": 18.9, "refractive_index": "2.025 (in r²SCAN)", "birefringence": "0.041 (in r²SCAN)", "lowest_optical_vibration_at_Γ_in_cm⁻¹": 80, "highest_vibration_at_Γ_without_the_longitudinal_shift_in_cm⁻¹": 772, "highest_vibration_at_Γ_with_the_longitudinal_shift_in_cm⁻¹": 772}, "notes_on_the_results": {"notes": ["Electronic permittivity ε∞, with the ions held: 4.10 along a, 4.01 along b and 4.18 along c, with a mean of 4.10. Well below the gap and above the vibrations, the mean gives a refractive index of 2.025, and the birefringence is 0.041.", "Born charges in e, as means over directions: Sm +4.11, Al +2.95, O1 −2.35, O2 −2.35.", "Static permittivity, with the ions free and the cell held: 20.9 along a, 17.7 along b and 17.9 along c, with a mean of 18.9. Of the 14.8 that the ions add to the mean, 3.77 comes from the vibration at 194 cm⁻¹ (kinetic energy 50% O, 35% Sm and 15% Al), 3.06 from that at 208 cm⁻¹ (51% O, 32% Sm and 17% Al) and 2.91 from that at 218 cm⁻¹ (49% O, 32% Sm and 19% Al). The lowest vibration that adds 0.1 or more is at 140 cm⁻¹ (90% Sm), and adds 0.37. The polar vibrations' mean frequency, weighted by what each adds and taken over inverse squares, is 232 cm⁻¹.", "Optical vibrations at Γ, without the longitudinal shift, run from 80 to 772 cm⁻¹, and number 57. The lowest one's kinetic energy is 86% Sm and 14% O, and the highest one's 100% O. With the field that a long polar wave brings, the polar vibrations reach 768 cm⁻¹ at most, so the highest frequency is still the 772 of one that isn't polar."]}, "run_times": {"this_calculation": ["Our DFT code, r²SCAN+rVV10 finite-difference Γ-point phonons with their ground state (20 atoms, 54 k-points): 6.8 min on 16 vCPUs (Intel Xeon).", "Our DFT code, r²SCAN DFPT permittivity and Born charges with their ground state (20 atoms, 54 k-points): 36 s on 16 vCPUs (AMD EPYC).", "Together these used 2.0 vCPU-hours."]}}